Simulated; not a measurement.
{"formula": "ZnSnAsP", "space_group": "Cc", "property": "orbital make-up of the electronic states", "method": {"name": "r²SCAN, with Löwdin's projections of the states", "program": "our DFT code", "known_error": "In our tests on 61 crystals, our DFT code and VASP agreed within 0.05 eV on a centre and 1 point on a share nine times in ten, but another choice of orbitals often changes a share by 10 to 60% of itself, and typically moves a centre by 0.1 eV, or by 0.3 for an early metal's d and 0.7 for a metal's p."}, "notes": ["Our DFT code projects the states on free atoms' orbitals, made orthogonal by Löwdin's method, and our own script averages over energy, so counts and shares are approximate.", "A shell's centre is the mean energy of the middle 80% of its filled states, over all its element's atoms, and its marks are the means around their 10% and 90% points. Its count includes its share of the bonds, so a formally empty shell has one too.", "In our tests against measurement (in arXiv:1505.05245 and arXiv:2007.11150), r²SCAN put the d states of Zn and Cd 1.6 to 3.2 eV too high.", "Energies are from the valence-band top, and states are counted down to −17 eV. A shell may have gaps between its marks, so its centre is a mean and needn't be a level. Weight in a distant band can pull a mark far out, and the centre too.", "The shares of the highest filled and the lowest empty state are means over any states that are degenerate with them. Those within 0.3 eV can differ, since a flatter band nearby can outweigh that state.", "The rest of the states lies in shells that aren't named, such as most elements' outer s, or in no orbital, as between the atoms. At the lowest empty state it is so large that the named shells are a poor description. Most metals' empty p shells aren't projected on, so their neighbours' counts and shares take in part of that weight.", "These states are calculated without spin–orbit coupling, which would split Sn 5p."], "caution": "Some of these results are doubtful; see the notes after them.", "structure": {"cell": {"a": 8.142, "b": 8.142, "c": 7.057, "beta": 125.21}, "sites": [["Zn", "4a", 0, 0.1351, 0], ["Sn", "4a", 0.0123, 0.3784, 0.5003], ["As", "4a", 0.1202, 0.1117, 0.7502], ["P", "4a", 0.1429, 0.3656, 0.2503]], "relaxed_in": "r²SCAN", "starting_structure": "a calculated one from the Open Quantum Materials Database"}, "values": {"filled_shells": {"Zn 3d": {"electrons_per_atom": 10.0, "centre_eV": -6.97, "lower_mark_eV": -7.3, "upper_mark_eV": -6.5}, "Sn 5s": {"electrons_per_atom": 1.3, "centre_eV": -8.27, "lower_mark_eV": -12.2, "upper_mark_eV": -5.0}, "Sn 5p": {"electrons_per_atom": 2.2, "centre_eV": null, "lower_mark_eV": null, "upper_mark_eV": -1.7}, "As 4s": {"electrons_per_atom": 1.7, "centre_eV": -10.84, "lower_mark_eV": -12.2, "upper_mark_eV": -5.2}, "As 4p": {"electrons_per_atom": 4.0, "centre_eV": -2.76, "lower_mark_eV": -6.4, "upper_mark_eV": -0.9}, "P 3p": {"electrons_per_atom": 4.1, "centre_eV": -3.09, "lower_mark_eV": -6.6, "upper_mark_eV": -1.1}}, "shares_within_0.3_eV_of_the_valence_band_top_percent": {"As 4p": 48, "P 3p": 38, "Sn 5p": 4, "Zn 3d": 3, "As 4s": 1, "the rest": 5}, "shares_within_0.3_eV_of_the_conduction_band_bottom_percent": {"Sn 5s": 25, "As 4p": 16, "As 4s": 12, "P 3p": 10, "Sn 5p": 1, "the rest": 36}, "shares_of_the_highest_filled_state_percent": {"As 4p": 60, "P 3p": 29, "Zn 3d": 3, "Sn 5p": 2, "As 4s": 1, "the rest": 4}, "shares_of_the_lowest_empty_state_percent": {"Sn 5s": 27, "As 4s": 14, "As 4p": 12, "P 3p": 5, "the rest": 42}}, "ground_state": {"method": "r²SCAN", "program": "our DFT code", "energy_above_hull_meV_per_atom": 2, "magnetic_order": "none"}, "notes_on_the_results": {"notes": ["Part of Sn 5p lies far down, among the s bands, which pull its lower mark down to −11.2 eV, and can pull its centre too, which comes out at −4.69 eV, so neither is given as a value.", "At the conduction-band bottom the band is so light that few k-points lie near it, so the shares within 0.3 eV of it may be off by 10 points.", "The remaining notes are on the crystal's structure and ground state.", "At its size, the gap in r²SCAN is typically 20 to 40% too narrow, by our tests, and can be under half the real one."]}, "run_times": {"this_property": ["Our DFT code, r²SCAN single point with density of states (8 atoms, 180 k-points, 1,210-point k-mesh for the density of states): 33 s on 16 vCPUs (AMD EPYC)."]}}